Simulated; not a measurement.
{"formula": "MnSbPoO6", "space_group": "Cc", "property": "Bader charges", "method": {"name": "r²SCAN+U (U = 1.7 eV on Mn), with Bader's analysis of the density", "program": "our DFT code", "known_error": "In our tests on over 100 crystals, our DFT code's and VASP's mean charges of an element differed by 0.01 e in the median, and by about 0.3 e at most, in perchlorates, where our DFT code's match a calculation with all the electrons."}, "notes": ["A Bader charge is not an oxidation state: in a salt it's usually smaller, and in an alloy it also counts how the atoms share the space.", "Our own script averages the atoms' charges, and gives any maximum of the density on a bond between two like atoms of a non-metal or metalloid to those atoms.", "The values leave out spin–orbit coupling.", "The remaining notes are on the crystal's structure and ground state.", "Nearly all the compounds of Po from which the hull is built are copies of like elements' compounds, so a missing competing phase is likelier than usual.", "Without spin–orbit coupling, the gap in r²SCAN+U of a compound of Pb, Bi or Po can be far wider than the real one, as it is in PbTe and Bi₂Te₃.", "With spin–orbit coupling a gap in r²SCAN+U is usually too narrow, so it needn't be nearer the real one than the gap without.", "r²SCAN+U can choose the wrong magnetic order, or give one to a crystal that really has none.", "With a U, an order of the d orbitals can distort a crystal far more than it really does."], "structure": {"cell": {"a": 5.169, "b": 9.152, "c": 9.561, "beta": 91.11}, "sites": [["Mn", "4a", 0, 0.1642, 0], ["Sb", "4a", 0.0003, 0.1666, 0.5002], ["Po", "4a", 0.483, 0.0038, 0.2502], ["O", "4a", 0.1479, 0.0134, 0.3757], ["O", "4a", 0.1709, 0.3126, 0.8926], ["O", "4a", 0.1756, 0.321, 0.3927], ["O", "4a", 0.311, 0.1671, 0.6237], ["O", "4a", 0.3209, 0.1785, 0.1143], ["O", "4a", 0.3614, 0.4973, 0.6025]], "relaxed_in": "r²SCAN+U (U = 1.7 eV on Mn)", "starting_structure": "a guess, made by putting other elements into another crystal's structure, with its cell estimated from like compounds, by learned potentials and a fit to DFT's volumes"}, "values": {"mean_charges_e": {"Mn": 1.86, "Sb": 3.06, "Po": 2.54, "O": -1.24}, "mean_basin_volumes_Å3": {"Mn": 7.8, "Sb": 9.0, "Po": 16.0, "O": 13.4}}, "ground_state": {"method": "r²SCAN+U", "program": "our DFT code", "energy_above_hull_meV_per_atom": 25, "magnetic_order": "ferromagnetic"}, "notes_on_the_results": {"notes": ["The remaining notes are on the crystal's structure and ground state.", "The crystal's relaxation began in space group P-31c with 18 atoms in the primitive cell, and didn't keep that symmetry."]}, "run_times": {"this_property": ["Our DFT code, r²SCAN+U single point with Bader charges (18 atoms, 160 k-points, spin-polarised): 68 s on 16 vCPUs (Intel Xeon)."]}}